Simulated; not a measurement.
{"formula": "Rb2NiVS4", "space_group": "Fddd", "property": "magnetic ground state among collinear orders", "method": {"name": "r²SCAN+rVV10", "program": "dft", "known_error": "On insulators without a U in our tests, it told rightly whether a magnet has a net moment or is an antiferromagnet in 124 of 135, missed measured ordered moments by 0.4 μB on average, and gave an order to 9 of 22 that really have none. Its competing phases and elements may have used any of our builds. Put on one zero, their energies agreed within 0.13 meV per atom in nine of ten, but about one magnetic run in fifty ended in another state."}, "notes": ["The moments are spins alone, and a site's is that within a sphere whose radius is about 0.4 of its atom's shortest bond.", "r²SCAN's large moments can open a gap in a chalcogenide or pnictide of Fe, Co or Ni that is really a metal, as FeSe is, though a real gap may also be over twice as wide."], "caution": "Some of these results are doubtful; see the notes after them.", "values": {"magnetic_order": "antiferromagnetic", "kind_of_order_is_decided_in_this_method": true, "net_moment_μB_per_formula_unit": 0.0, "site_moments_μB": {"Ni": [0.78, -0.78], "V": [0.15, -0.15], "S": [0.05, -0.05]}, "list_of_orders": [{"order": "the ground state's order (spins opposed in none of the Ni–Ni pairs at 5.36 Å, all at 6.77 Å and none at 7.16 Å)", "energy_meV_per_magnetic_atom": -8.5}, {"order": "spins opposed in all of the Ni–Ni pairs at 5.36 Å, 1/4 at 6.77 Å and half at 7.16 Å", "energy_meV_per_magnetic_atom": -6.8}, {"order": "spins opposed in none of the Ni–Ni pairs at 5.36 Å, half at 6.77 Å and none at 7.16 Å", "energy_meV_per_magnetic_atom": -4.3}, {"order": "spins opposed in all of the Ni–Ni pairs at 5.36 Å, 3/4 at 6.77 Å and half at 7.16 Å", "energy_meV_per_magnetic_atom": -3.9}, {"order": "parallel spins", "energy_meV_per_magnetic_atom": 0}]}, "structure": {"origin_choice": 2, "cell": {"a": 5.36, "b": 13.279, "c": 22.977}, "sites": [["Rb", "16g", 0.125, 0.125, 0.3014], ["Ni", "8a", 0.125, 0.125, 0.125], ["V", "8b", 0.125, 0.125, 0.625], ["S", "32h", 0.1171, 0.2791, 0.8231]], "relaxed_in": "r²SCAN+rVV10", "starting_structure": "a calculated one from the Alexandria database"}, "ground_state": {"method": "r²SCAN+rVV10", "program": "dft", "energy_above_hull_meV_per_atom": 0}, "notes_on_the_results": {"notes": ["By their coarse meshes of k-points, the list's energies can be several meV off.", "Spins are parallel out to 5.36 Å, and opposed in all of the Ni–Ni pairs at 6.77 Å and in none at 7.16 Å. The spins form alternating (001) layers, 5.7 Å apart.", "This is the lowest state found from seven collinear starts. The list's distances and energies, per Ni, are from rougher runs with fewer k-points, on the structure relaxed from parallel spins. With the full k-points, and relaxed only where that promised a gain, this state lies 8.4 meV per Ni below parallel spins. Relaxing this order promised next to no gain, so its structure is the one to which the parallel start relaxed. The list leaves out further states, from −2.9 up."]}}